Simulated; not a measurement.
{"formula": "LaRu3Si2", "space_group": "P6/mmm", "property": "relaxed structure and formation energy", "method": {"name": "r²SCAN", "program": "dft", "known_error": "On alloys and other crystals with few anions or none in our tests, it missed measured formation enthalpies by 0.05 eV per atom and volumes by 1.5% on average. Its competing phases and elements may have used any of our builds. Put on one zero, their energies agreed within 0.13 meV per atom in nine of ten, but about one magnetic run in fifty ended in another state."}, "notes": ["A learned potential took the relaxation's first steps, and DFT finished it. No distortion of lower symmetry was looked for, except any that an order of spins or orbitals brings, so the crystal may be unstable against one.", "The hull is built from a list of measured and predicted phases of these elements, in the same method. Most of those were relaxed by a learned potential and then loosely by DFT, which in a few left the potential's cell as it was.", "In our tests the cohesive energies of 22 transition metals missed by 0.4 eV per atom on average, and a compound carries its elements' errors in proportion.", "The states at the Fermi level are averaged over about 0.1 eV.", "The formation energy is relative to double hcp La, hcp Ru and diamond Si.", "Our list of phases has no other structure of this formula, so none was compared."], "structure": {"cell": {"a": 5.937, "c": 3.277}, "sites": [["La", "1a", 0, 0, 0], ["Ru", "3g", 0.5, 0, 0.5], ["Si", "2c", "1/3", "2/3", 0]], "relaxed_in": "r²SCAN", "before_relaxation": {"source": "a calculated one from the Alexandria database", "space_group": "P6_3/mcm", "cell": {"a": 5.648, "c": 7.289}, "sites": [["La", "2b", 0, 0, 0], ["Ru", "6g", 0.4777, 0, 0.25], ["Si", "4d", "1/3", "2/3", 0]]}}, "values": {"formation_energy_eV_per_atom": -0.693, "energy_above_hull_meV_per_atom": 94, "cohesive_energy_eV_per_atom": 6.05, "band_gap_eV": 0.0, "states_at_fermi_level_per_eV_per_atom": 0.26, "unenhanced_sommerfeld_coefficient_mJ_per_K2_per_mol_of_atoms": 0.6, "density_g_per_cm3": 8.27, "volume_Å3_per_atom": 16.67, "magnetic_order": "none", "dimensions_of_bonding": 3, "is_polar": false, "nearest_neighbours_Å": {"Ru–Si": 2.37, "La–La": 3.28}, "neighbours": {"La": "2 La at 3.28 Å, 12 Ru at 3.39 Å and 6 Si at 3.43 Å", "Ru": "4 Si at 2.37 Å, 6 Ru (4 at 2.97 and 2 at 3.28 Å) and 4 La at 3.39 Å", "Si": "6 Ru at 2.37 Å, 5 Si (2 at 3.28 and 3 at 3.43 Å) and 3 La at 3.43 Å"}, "lowest_mixture_of_other_formulas": [{"formula": "LaRu2Si2", "space_group": "I4/mmm", "share_of_atoms": 0.833, "formation_energy_eV_per_atom": -0.944, "structure_is_from": "the Materials Project"}, {"formula": "Ru", "share_of_atoms": 0.167}], "energy_above_that_mixture_meV_per_atom": 94}, "measured": ["Measured on LaRu3Si2 (phase not stated): band gap 0 eV (a metal, no gap).", "Measured on LaSi2Ru3 (P63/m): volume 16.55 Å³/atom (diffraction)."], "notes_on_the_results": {"notes": ["The crystal's relaxation began in space group P6_3/mcm with 12 atoms in the primitive cell, and ended within 0.03 Å of the higher symmetry of space group P6/mmm.", "No lower state came from starting with parallel spins."]}, "run_times": {"relaxation_and_ground_state": ["The learned potential PET-MAD, first guess at the structure, which DFT may not use (12 atoms): 11 s on 4 vCPUs (Intel Xeon).", "r²SCAN single point, 10 runs: from 6 s (6 atoms, 396 k-points, light settings) to 18 s (12 atoms, 4×4×4 k-mesh, spin-polarised) on 4 vCPUs (Intel Xeon), summing to 2.1 min.", "r²SCAN relaxation, 3 runs (12 atoms, 294 k-points): from 16 s (2 steps) to 51 s (spin-polarised, 10 steps) on 16 vCPUs (Intel Xeon), summing to 2.0 min.", "r²SCAN relaxation (6 atoms, 539 k-points, 4 steps): 13 s on 4 vCPUs (Intel Xeon).", "r²SCAN single point with band energies (6 atoms, 588 k-points, bands at 196 k-points): 13 s on 4 vCPUs (Intel Xeon).", "Together these used 42 vCPU-minutes."]}}